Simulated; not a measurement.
{"formula": "Mg2Pt5GaB2", "space_group": "P4/mbm", "property": "Bader charges", "method": {"name": "r²SCAN, with Bader's analysis of the density", "program": "our DFT code", "known_error": "In our tests on over 100 crystals, our DFT code's and VASP's mean charges of an element differed by 0.01 e in the median, and by about 0.3 e at most, in perchlorates, where our DFT code's match a calculation with all the electrons."}, "notes": ["Sites are numbered by element in the order of the structure's list, and are given only where an element's atoms differ by 0.05 e or more.", "A Bader charge is not an oxidation state: in a salt it's usually smaller, and in an alloy it also counts how the atoms share the space.", "Our own script averages the atoms' charges, and gives any maximum of the density on a bond between two like atoms of a non-metal or metalloid to those atoms.", "Electrons between the atoms, as in an electride, count as an atom's unless the density has a maximum there.", "The values leave out spin–orbit coupling."], "values": {"mean_charges_e": {"Mg": 1.68, "Pt": -0.88, "Ga": 0.7, "B": 0.17}, "charges_of_unlike_sites_e": {"Pt1": -0.84, "Pt2": -0.89}, "mean_basin_volumes_Å3": {"Mg": 5.3, "Pt": 20.1, "Ga": 11.2, "B": 7.3}}, "structure": {"cell": {"a": 9.24, "c": 3.204}, "sites": [["Mg", "4g", 0.1746, 0.6746, 0], ["Pt", "2c", 0, 0.5, 0.5], ["Pt", "8j", 0.0737, 0.2136, 0.5], ["Ga", "2a", 0, 0, 0], ["B", "4g", 0.3744, 0.8744, 0]], "relaxed_in": "r²SCAN", "starting_structure": "a calculated one from the Alexandria database"}, "ground_state": {"method": "r²SCAN", "program": "our DFT code", "energy_above_hull_meV_per_atom": 55, "magnetic_order": "none"}, "run_times": {"this_property": ["Our DFT code, r²SCAN single point with Bader charges (20 atoms, 324 k-points): 32 s on 16 vCPUs (Intel Xeon)."]}}